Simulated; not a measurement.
{"formula": "TlBeScS3", "space_group": "Cmcm", "property": "relaxed structure and formation energy", "method": {"name": "r²SCAN", "program": "our DFT code", "known_error": "On compounds other than oxides and halides in our tests, it missed measured formation enthalpies by 0.06 eV per atom and volumes by 1.6% on average. Its competing phases and elements may have used any of our builds. Put on one zero, their energies agreed within 0.13 meV per atom in nine of ten, but about one magnetic run in fifty ended in another state."}, "notes": ["A learned potential took the relaxation's first steps, and DFT finished it. No distortion of lower symmetry was looked for, except any that an order of spins or orbitals brings, so the crystal may be unstable against one.", "The values with spin–orbit coupling rest on a further run, with no atom moved. All the others leave it out. In our tests on six compounds, our DFT code and VASP differed by 0.01 eV per atom on average in the coupling's effect on the formation energy.", "The hull is built from a list of measured and predicted phases of these elements, in the same method. Most of those were relaxed by a learned potential and then loosely by DFT, which in a few left the potential's cell as it was.", "In our tests the cohesive energies of 22 transition metals missed by 0.4 eV per atom on average, and a compound carries its elements' errors in proportion.", "Without spin–orbit coupling, which lowers free atoms of Tl, Pb, Bi and Po, the cohesive energy is too high.", "A label such as S1 counts that element's sites, in the structure's order.", "Our list of phases has no other structure of this formula, so none was compared.", "The gap in r²SCAN is typically 20 to 30% too narrow, by our tests."], "structure": {"cell": {"a": 3.669, "b": 14.32, "c": 9.867}, "sites": [["Tl", "4c", 0, 0.2538, 0.25], ["Be", "4c", 0, 0.5367, 0.25], ["Sc", "4a", 0, 0, 0], ["S", "4c", 0, 0.9482, 0.25], ["S", "8f", 0, 0.3848, 0.5713]], "relaxed_in": "r²SCAN", "before_relaxation": {"source": "a calculated one from the Open Quantum Materials Database", "space_group": "Cmcm", "cell": {"a": 3.667, "b": 14.426, "c": 9.878}, "sites": [["Tl", "4c", 0, 0.2521, 0.25], ["Be", "4c", 0, 0.5347, 0.25], ["Sc", "4a", 0, 0, 0], ["S", "4c", 0, 0.9471, 0.25], ["S", "8f", 0, 0.3857, 0.5725]]}}, "values": {"formation_energy_eV_per_atom": -1.433, "energy_above_hull_meV_per_atom": 37, "cohesive_energy_eV_per_atom": 4.56, "band_gap_eV": 2.06, "gap_is_direct": false, "least_direct_gap_eV": 2.16, "density_g_per_cm3": 4.54, "volume_Å3_per_atom": 21.6, "magnetic_order": "none", "formation_energy_with_spin_orbit_eV_per_atom": -1.405, "band_gap_with_spin_orbit_eV": 2.03, "least_direct_gap_with_spin_orbit_eV": 2.15, "dimensions_of_bonding": 3, "is_polar": false, "nearest_neighbours_Å": {"Be–S": 2.09, "Sc–S": 2.57, "Tl–S": 3.23}, "neighbours": {"Tl": "8 S (4 at 3.23, 2 at 3.33 and 2 at 3.68 Å), 2 Be at 3.61 Å and 2 Tl at 3.67 Å [1 more S at 4.38 Å]", "Be": "4 S (2 at 2.09 and 2 at 2.23 Å) [BeS₄ tetrahedron, angles 108 to 115°]", "Sc": "6 S (4 at 2.57 and 2 at 2.58 Å) [ScS₆ octahedron, angles 86 to 94°]", "S1": "2 Be at 2.23 Å (111° apart), 2 Sc at 2.58 Å and 2 Tl at 3.33 Å", "S2": "1 Be at 2.09 Å, 2 Sc at 2.57 Å and 3 Tl (2 at 3.23 and 1 at 3.68 Å)"}, "shortest_distances_of_other_pairs_Å": {"Be–Sc": 3.12, "Be–Be": 3.67, "Sc–Sc": 3.67}, "lowest_mixture_of_other_formulas": [{"formula": "TlScS2", "space_group": "P6_3/mmc", "share_of_atoms": 0.667, "formation_energy_eV_per_atom": -1.594, "structure_is_from": "the Materials Project"}, {"formula": "BeS", "space_group": "F-43m", "share_of_atoms": 0.333, "formation_energy_eV_per_atom": -1.222, "structure_is_from": "the Materials Project"}], "energy_above_that_mixture_meV_per_atom": 37}, "notes_on_the_results": {"notes": ["Through its 8 S, Tl shares faces with 2 Tl, edges with 4 Tl, 3 Be and 6 Sc, and corners with 4 Be and 4 Sc. Through its 4 S, Be shares edges with 3 Tl and 4 Sc, and corners with 4 Tl and 2 Be (Be–S–Be 111°). Through its 6 S, Sc shares edges with 6 Tl, 4 Be and 2 Sc, and corners with 4 Tl and 2 Sc (Sc–S–Sc 147°).", "The formation energy is relative to hcp Tl, hcp Be, hcp Sc (ferromagnetic in r²SCAN, unlike the real metal; the moments lower that metal by about 40 meV per Sc atom) and orthorhombic S₈.", "No moments survive from a start with parallel spins.", "The band gap is indirect, from the zone-boundary point k = (0, 1, 0) to the zone-boundary point k = (0.5, 0.5, 0). The least direct gap lies at the zone-boundary point k = (0, 1, 0). Here k is in the reciprocal axes of the conventional cell."]}, "run_times": {"relaxation_and_ground_state": ["The learned potential PET-MAD, first guess at the structure, which DFT may not use (12 atoms): 17 s on 4 vCPUs (AMD EPYC).", "Our DFT code, r²SCAN single point, 2 runs (12 atoms): 8 s (24 k-points) and 23 s (48 k-points, spin-polarised) on 4 vCPUs (Intel Xeon).", "Our DFT code, r²SCAN relaxation (12 atoms, 48 k-points, 7 steps): 20 s on 4 vCPUs (Intel Xeon).", "Our DFT code, r²SCAN relaxation (12 atoms, 144 k-points, 2 steps): 7 s on 16 vCPUs (Intel Xeon).", "Our DFT code, r²SCAN single point with band energies (12 atoms, 48 k-points, bands at 69 k-points): 7 s on 16 vCPUs (Intel Xeon).", "Our DFT code, r²SCAN single point with band energies (12 atoms, 48 k-points, bands at 9 k-points): 9 s on 4 vCPUs (Intel Xeon).", "Our DFT code, r²SCAN+SOC single point with band energies (12 atoms, 24 k-points, bands at 11 k-points): 7 s on 16 vCPUs (Intel Xeon).", "Together these used 11 vCPU-minutes."]}}